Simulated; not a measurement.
{"formula": "CaLaFeSnO6", "space_group": "Pc", "property": "orbital make-up of the electronic states", "method": {"name": "r²SCAN+U (U = 2.5 eV on Fe), with Löwdin's projections of the states", "program": "our DFT code", "known_error": "In our tests on eleven compounds of Cr to Ni, VASP's U, which acts on other orbitals than our DFT code's, gave the d states 1 to 9 points more of the valence edge, in one made the lowest empty state another band's, and moved the d states' centre up by up to 0.4 eV and the anion's p down by up to 0.6 in the five where those were compared, while another choice of orbitals often changes a share by 10 to 60% of itself."}, "notes": ["Our DFT code projects the states on free atoms' orbitals, made orthogonal by Löwdin's method, and our own script averages over energy, so counts and shares are approximate.", "A shell's centre is the mean energy of the middle 80% of its filled states, over all its element's atoms, and its marks are the means around their 10% and 90% points. Its count includes its share of the bonds, so a formally empty shell has one too.", "What a shell has below the lowest energy that is counted, as in the 2s bands of N, O and F, is left out, so its count can be short.", "Energies are from the valence-band top, and states are counted down to −12 eV, or −17 for Sn 5s. A shell may have gaps between its marks, so its centre is a mean and needn't be a level. Weight in a distant band can pull a mark far out, and the centre too.", "The U lowers the filled states of the shell that it acts on and raises the empty ones, so these figures depend on its size.", "The shares of the highest filled and the lowest empty state are means over any states that are degenerate with them. Those within 0.3 eV can differ, since a flatter band nearby can outweigh that state.", "The rest of the states lies in shells that aren't named, such as most elements' outer s, or in no orbital, as between the atoms. Most metals' empty p shells aren't projected on, so their neighbours' counts and shares take in part of that weight.", "The empty d shell of Ca is projected on for the shares, and not for the counts.", "The d shells of Ca and La are wide enough to take in part of the neighbours' states, so their weight in the filled states can be too high.", "The f shell of La is empty in the free atom, so its count is mixed in from other states, and its weight in the filled states depends much on the projection.", "These states are calculated without spin–orbit coupling, which would split Sn 5p.", "The remaining notes are on the crystal's structure and ground state.", "In our tests on oxides, the gap in r²SCAN with a U missed measured ones by 0.5 eV on average, and was about as often too wide as too narrow.", "r²SCAN+U can choose the wrong magnetic order, or give one to a crystal that really has none."], "structure": {"cell": {"a": 5.551, "b": 5.66, "c": 9.651, "beta": 124.93}, "sites": [["Ca", "2a", 0, 0.2006, 0], ["La", "2a", 0.477, 0.2898, 0.4995], ["Fe", "2a", 0.2374, 0.2495, 0.7507], ["Sn", "2a", 0.7356, 0.2498, 0.2487], ["O", "2a", 0.0765, 0.0383, 0.296], ["O", "2a", 0.3889, 0.4566, 0.2002], ["O", "2a", 0.48, 0.0425, 0.7035], ["O", "2a", 0.5799, 0.2753, 0.9974], ["O", "2a", 0.9038, 0.2201, 0.5017], ["O", "2a", 0.9914, 0.4534, 0.7988]], "relaxed_in": "r²SCAN+U (U = 2.5 eV on Fe)", "starting_structure": "a calculated one from the Materials Project"}, "values": {"filled_shells": {"La 5d": {"electrons_per_atom": 1.2, "centre_eV": -2.71, "lower_mark_eV": -5.0, "upper_mark_eV": -1.2}, "La 4f": {"electrons_per_atom": 0.2, "centre_eV": -1.82, "lower_mark_eV": -4.1, "upper_mark_eV": -0.8}, "Fe 3d": {"electrons_per_atom": 5.6, "centre_eV": -5.55, "lower_mark_eV": -6.8, "upper_mark_eV": -1.7}, "Sn 5s": {"electrons_per_atom": 0.6, "centre_eV": -6.65, "lower_mark_eV": -7.4, "upper_mark_eV": -3.8}, "Sn 5p": {"electrons_per_atom": 0.9, "centre_eV": -3.92, "lower_mark_eV": -5.4, "upper_mark_eV": -1.9}, "O 2p": {"electrons_per_atom": 5.1, "centre_eV": -2.14, "lower_mark_eV": -4.9, "upper_mark_eV": -0.7}}, "shares_within_0.3_eV_of_the_valence_band_top_percent": {"O 2p": 79, "Fe 3d": 14, "La 5d": 1, "Ca 3d": 1, "Sn 5p": 1, "the rest": 4}, "shares_within_0.3_eV_of_the_conduction_band_bottom_percent": {"Fe 3d": 88, "O 2p": 8, "La 5d": 1, "La 4f": 1, "Sn 5s": 1, "the rest": 1}, "shares_of_the_highest_filled_state_percent": {"O 2p": 79, "Fe 3d": 16, "La 5d": 1, "the rest": 4}, "shares_of_the_lowest_empty_state_percent": {"Fe 3d": 87, "O 2p": 7, "Sn 5s": 2, "La 5d": 1, "La 4f": 1, "Sn 5p": 1, "the rest": 1}}, "ground_state": {"method": "r²SCAN+U", "program": "our DFT code", "energy_above_hull_meV_per_atom": 30, "magnetic_order": "antiferromagnetic"}, "run_times": {"this_property": ["Our DFT code, r²SCAN+U single point with density of states, 2 runs (40 atoms, 4×4×4 k-mesh, 448-point k-mesh for the density of states, spin-polarised): 9.1 to 11 min each on 16 vCPUs (AMD EPYC).", "Of these, the runs added for the analysis of the shells (methods run: r²SCAN+U) used 2.8 vCPU-hours.", "Of these, the runs added for the analysis of the band edges (methods run: r²SCAN+U) used 2.4 vCPU-hours.", "A calculation may also rest on runs that weren't added for it."]}}